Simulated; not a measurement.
{"formula": "RbUO2(NO3)3", "space_group": "R-3c", "property": "vacancy", "of": {"defect": "U vacancy", "charge": 0}, "method": {"name": "r²SCAN supercell, relaxed in a fixed cell", "program": "dft", "known_error": "In 25 pure metals the vacancy's energy was 0.3 eV from the measured one on average and up to 1.1 eV off, and five vacancies other than O's in compounds with a gap were 0.2 to 1.1 eV too low; no alloy or metallic compound was checked, and of magnetic compounds only two oxides, whose O vacancies were 0.3 and 0.9 eV too high."}, "notes": ["It is in a supercell of 128 atoms that repeats every 12.6 Å.", "In the compound the chemical potential of U is at most its element's, and wherever it is lower, the vacancy costs less by as much.", "Only the neutral defect was calculated, though in a crystal with a gap a charged one may cost less.", "The values leave out spin–orbit coupling.", "The remaining notes are on the crystal's structure and ground state.", "Where empty 5f levels set the gap, that in r²SCAN can be far narrower than a hybrid functional's, and we haven't tested it against measurement.", "With spin–orbit coupling a gap in r²SCAN is usually too narrow, so it needn't be nearer the real one than the gap without."], "caution": "Some of these results are doubtful; see the notes after them.", "values": {"formation_energy_with_its_atom_put_in_its_element_eV": 15.62, "the_same_with_no_atom_moved_eV": 21.29, "element_as": "α-U (space group Cmcm)", "change_of_net_moment_muB": 0.0}, "structure": {"cell": {"a": 9.425, "c": 18.851}, "sites": [["Rb", "6b", 0, 0, 0], ["U", "6a", 0, 0, 0.25], ["N", "18e", 0.3096, 0, 0.25], ["O", "12c", 0, 0, 0.1563], ["O", "18e", 0.4381, 0, 0.25], ["O", "36f", 0.0302, 0.4951, 0.911]], "relaxed_in": "r²SCAN", "starting_structure": "a measured one from the Crystallography Open Database"}, "ground_state": {"method": "r²SCAN", "program": "dft", "energy_above_hull_meV_per_atom": 0, "magnetic_order": "none"}, "notes_on_the_results": {"notes": ["Those differ slightly, which adds to the error of any difference between the runs, and can by itself fail a check.", "Relaxing moves the nearest atoms: 2 O by 0.19 to 1.05 Å inwards. That counts only the distance from the site, and the whole move is up to 2.44 Å. The distances that shorten by 0.4 Å or more, to under 3.6 Å, are 1 O–O from 3.53 to 1.19 Å, 1 O–O from 5.64 to 3.39 Å and 1 O–O from 4.16 to 3.57 Å. Further out, 2 O move by 0.6 Å.", "The crystal's gap in r²SCAN is 3.05 eV, and the vacancy leaves 1.0 electrons in it, about 0.4 eV above the valence band, and 1.0 electrons in it, about 1.1 eV above the valence band, and 2.0 empty states in it, about 1.2 eV above the valence band. Further filled levels lie up to about 0.3 eV above the valence band.", "Many real oxides, nitrides and halides trap a hole on one or two anions beside a cation's vacancy, and a functional without exact exchange tends to spread it. So such a vacancy's empty levels may lie much deeper in the gap, and nothing here shows that it is a shallow acceptor.", "A learned potential (PET-OMat) gave DFT its first guess. It also pushed the atoms around this vacancy to look for other minima, and the lowest that it reached in that way led DFT to the form that counts. Such a search can miss a still lower one. A further starting structure for DFT had a new bond between two of the vacancy's anions. That gave no clearly lower form. Also relaxed: the same site from its first guess, 0.05 eV higher (its largest move is O's 1.17 Å, its shortest new contact is O–O at 1.19 Å and its highest filled level lies about 1.1 eV above the valence band)."]}, "run_times": {"this_property": ["The learned potential PET-OMat, relaxations of a supercell with a vacancy (127 atoms, 1 defect position): 7.8 min on 16 vCPUs (AMD EPYC).", "r²SCAN relaxation in a fixed cell, 5 runs (4 k-points): from 45 s (127 atoms, 14 steps) to 3.6 min (127 atoms, 24 steps) on 16 vCPUs (AMD EPYC), summing to 7.6 min.", "r²SCAN single point, 9 runs: from 8 s (32 atoms, 108 k-points) to 76 s (127 atoms, 4 k-points, spin-polarised) on 16 vCPUs (AMD EPYC), summing to 5.6 min.", "r²SCAN single point (32 atoms, 16 k-points): 12 s on 4 vCPUs (AMD EPYC).", "r²SCAN relaxation in a fixed cell, 4 runs (127 atoms, 4 k-points, spin-polarised): from 12 min (11 steps) to 1.9 h (40 steps) on 16 vCPUs (AMD EPYC), summing to 2.6 h.", "r²SCAN single point, 3 runs (127 atoms, spin-polarised): from 2.5 min (4 k-points) to 91 min (3×3×3 k-mesh) on 16 vCPUs (AMD EPYC), summing to 1.7 h.", "Together these used 76 vCPU-hours.", "Its runs, timed or not, include those on the perfect crystal, but not any shared ones behind its element's energy."]}}